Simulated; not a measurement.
{"formula": "C6H7ClIN", "space_group": "Pca2_1", "property": "electric field gradients and quadrupole couplings", "method": {"name": "r²SCAN+rVV10", "program": "dft", "known_error": "In our tests on 74 crystals, 83 quadrupole couplings of various elements lay typically 10% from the measured ones, and within 25% four times in five, though small ones can be far off."}, "notes": ["The gradients are for atoms at rest. Vzz is the tensor's principal value of largest size. A coupling is the size of eQVzz/h, for the isotope's tabulated quadrupole moment Q (Stone, IAEA, INDC(NDS)-0833, 2021). A site's number counts its element's sites in the structure's order.", "Spin–orbit coupling is left out, which can move the gradients at and beside I. In our tests it moved some heavy elements' by next to nothing, and Bi's in Bi₂Se₃ by over half.", "Our tests had no ²H, and no ¹⁴N in a molecule. Where water or a CH₃, NH₃ or NH₄ group turns, a measured coupling is an average, and can be far smaller.", "The remaining notes are on the crystal's structure and ground state.", "In a crystal of molecules, the gap in r²SCAN+rVV10 was typically 35 to 45% narrower than by G₀W₀ in our tests.", "With spin–orbit coupling a gap in r²SCAN+rVV10 is usually too narrow, so it needn't be nearer the real one than the gap without."], "caution": "Some of these results are doubtful; see the notes after them.", "values": {"sites": {"C1": {"Vzz_1e21_V_per_m2": 2.79, "asymmetry": 0.11}, "C2": {"Vzz_1e21_V_per_m2": 2.77, "asymmetry": 0.16}, "C3": {"Vzz_1e21_V_per_m2": -3.04, "asymmetry": 0.49}, "C4": {"Vzz_1e21_V_per_m2": -2.94, "asymmetry": 0.09}, "C5": {"Vzz_1e21_V_per_m2": 2.71, "asymmetry": 0.13}, "C6": {"Vzz_1e21_V_per_m2": 2.74, "asymmetry": 0.16}, "H1": {"Vzz_1e21_V_per_m2": 2.37, "asymmetry": 0.05, "isotope": "2H", "quadrupole_coupling_size_MHz": 0.164, "highest_NQR_line_MHz": 0.125}, "H2": {"Vzz_1e21_V_per_m2": 2.85, "asymmetry": 0.06, "isotope": "2H", "quadrupole_coupling_size_MHz": 0.197, "highest_NQR_line_MHz": 0.151}, "H3": {"Vzz_1e21_V_per_m2": 2.79, "asymmetry": 0.07, "isotope": "2H", "quadrupole_coupling_size_MHz": 0.193, "highest_NQR_line_MHz": 0.148}, "H4": {"Vzz_1e21_V_per_m2": 2.3, "asymmetry": 0.05, "isotope": "2H", "quadrupole_coupling_size_MHz": 0.159, "highest_NQR_line_MHz": 0.121}, "H5": {"Vzz_1e21_V_per_m2": 2.6, "asymmetry": 0.05, "isotope": "2H", "quadrupole_coupling_size_MHz": 0.18, "highest_NQR_line_MHz": 0.137}, "H6": {"Vzz_1e21_V_per_m2": 2.84, "asymmetry": 0.07, "isotope": "2H", "quadrupole_coupling_size_MHz": 0.196, "highest_NQR_line_MHz": 0.15}, "H7": {"Vzz_1e21_V_per_m2": 2.83, "asymmetry": 0.08, "isotope": "2H", "quadrupole_coupling_size_MHz": 0.195, "highest_NQR_line_MHz": 0.15}, "N": {"Vzz_1e21_V_per_m2": 2.82, "asymmetry": 0.08, "isotope": "14N", "quadrupole_coupling_size_MHz": 1.39, "highest_NQR_line_MHz": 1.07}, "I": {"Vzz_1e21_V_per_m2": 112, "asymmetry": 0.11, "isotope": "127I", "quadrupole_coupling_size_MHz": 1869, "highest_NQR_line_MHz": 559}, "Cl": {"Vzz_1e21_V_per_m2": -1.57, "asymmetry": 0.99, "isotope": "35Cl", "quadrupole_coupling_size_MHz": 3.1, "highest_NQR_line_MHz": 1.79}}}, "structure": {"cell": {"a": 9.766, "b": 10.807, "c": 8.064}, "sites": [["C", "4a", 0.0065, 0.2266, 0], ["C", "4a", 0.0088, 0.1009, 0.0361], ["C", "4a", 0.1084, 0.2761, 0.9002], ["C", "4a", 0.1128, 0.0272, 0.9714], ["C", "4a", 0.2133, 0.2038, 0.8372], ["C", "4a", 0.2157, 0.078, 0.8732], ["H", "4a", 0.0095, 0.4288, 0.8024], ["H", "4a", 0.0706, 0.9387, 0.6134], ["H", "4a", 0.0753, 0.7154, 0.5476], ["H", "4a", 0.1116, 0.4604, 0.9693], ["H", "4a", 0.1817, 0.4364, 0.7851], ["H", "4a", 0.2028, 0.0204, 0.3245], ["H", "4a", 0.2076, 0.2442, 0.2598], ["N", "4a", 0.1022, 0.407, 0.861], ["I", "4a", 0.1176, 0.8374, 0.0288], ["Cl", "4a", 0.169, 0.5491, 0.1759]], "relaxed_in": "r²SCAN+rVV10", "starting_structure": "a measured one from the Crystallography Open Database"}, "ground_state": {"method": "r²SCAN+rVV10", "program": "dft", "energy_above_hull_meV_per_atom": 182, "magnetic_order": "none"}, "notes_on_the_results": {"notes": ["By Löwdin's projections, Cl's p orbital along the axis of Vzz holds 1.93 electrons, and the two across it 1.87 each on average. These counts move charge from anions to cations, so they compare only between sites with like neighbours, and to about 0.03 electron. In our tests an imbalance of under 0.2 electron followed the gradient poorly.", "Where the asymmetry is near 1, Vzz's sign and axis say little."]}, "run_times": {"this_property": ["r²SCAN+rVV10 single point with electric field gradients (64 atoms, 54 k-points): 36 s on 16 vCPUs (Intel Xeon).", "r²SCAN+rVV10 single point (64 atoms, 54 k-points): 69 s on 16 vCPUs (Intel Xeon).", "Together these used 28 vCPU-minutes."]}}